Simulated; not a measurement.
{"formula": "V4GaSnC2", "space_group": "P-6m2", "property": "relaxed structure and formation energy", "method": {"name": "r²SCAN", "program": "dft", "known_error": "On magnetic metals in our tests, it missed measured formation enthalpies by 0.08 eV per atom and volumes by 2% on average. Its competing phases and elements may have used any of our builds. Put on one zero, their energies agreed within 0.13 meV per atom in nine of ten, but about one magnetic run in fifty ended in another state."}, "notes": ["A learned potential took the relaxation's first steps, and DFT finished it. No distortion of lower symmetry was looked for, except any that an order of spins or orbitals brings, so the crystal may be unstable against one.", "The values with spin–orbit coupling rest on a further run, with no atom moved and the spins started along c. All the others leave it out.", "The hull is built from a list of measured and predicted phases of these elements, in the same method. Most of those were relaxed by a learned potential and then loosely by DFT, which in a few left the potential's cell as it was.", "In our tests the cohesive energies of 22 transition metals missed by 0.4 eV per atom on average, and a compound carries its elements' errors in proportion.", "The states at the Fermi level are averaged over about 0.1 eV.", "A label such as V1 counts that element's sites, in the structure's order.", "Our list of phases has no other structure of this formula, so none was compared.", "r²SCAN puts grey tin, the reference for Sn, about 0.1 eV per atom too far below white tin, the metal (against the real difference in Mehl et al., arXiv:2010.07168). So a metal's formation energy can be about 0.1 eV too high for each Sn atom, as our fit to measured intermetallics also finds, with a wide scatter. That changes its energy above the hull only where elemental Sn is a competing phase."], "caution": "Some of these results are doubtful; see the notes after them.", "structure": {"cell": {"a": 3.005, "c": 12.846}, "sites": [["V", "2g", 0, 0, 0.3249], ["V", "2h", "1/3", "2/3", 0.1604], ["Ga", "1a", 0, 0, 0], ["Sn", "1d", "1/3", "2/3", 0.5], ["C", "2i", "2/3", "1/3", 0.2428]], "relaxed_in": "r²SCAN", "before_relaxation": {"source": "a calculated one, made by putting other elements into a structure from the Materials Project or the Crystallography Open Database and relaxing it with the learned potential PET-OMat", "space_group": "P-6m2", "cell": {"a": 3.024, "c": 12.925}, "sites": [["V", "2g", 0, 0, 0.324], ["V", "2h", "1/3", "2/3", 0.1601], ["Ga", "1a", 0, 0, 0], ["Sn", "1d", "1/3", "2/3", 0.5], ["C", "2i", "2/3", "1/3", 0.2419]]}}, "values": {"formation_energy_eV_per_atom": -0.462, "energy_above_hull_meV_per_atom": 46, "cohesive_energy_eV_per_atom": 5.46, "band_gap_eV": 0.0, "states_at_fermi_level_per_eV_per_atom": 0.59, "unenhanced_sommerfeld_coefficient_mJ_per_K2_per_mol_of_atoms": 1.39, "density_g_per_cm3": 6.88, "volume_Å3_per_atom": 12.55, "magnetic_order": "antiferromagnetic", "kind_of_order_is_decided_in_this_method": false, "net_moment_μB_per_formula_unit": 0.0, "formation_energy_with_spin_orbit_eV_per_atom": -0.462, "band_gap_with_spin_orbit_eV": 0.0, "states_at_fermi_level_with_spin_orbit_per_eV_per_atom": 0.59, "dimensions_of_bonding": 3, "is_polar": false, "nearest_neighbours_Å": {"V–C": 2.03, "V–Ga": 2.69, "V–Sn": 2.84}, "neighbours": {"V1": "3 C at 2.03 Å, 9 V (3 at 2.73 and 6 at 3.00 Å) and 3 Sn at 2.84 Å", "V2": "3 C at 2.03 Å, 3 Ga at 2.69 Å and 9 V (3 at 2.73 and 6 at 3.00 Å)", "Ga": "6 V at 2.69 Å and 6 Ga at 3.00 Å [anticuboctahedron]", "Sn": "6 V at 2.84 Å and 6 Sn at 3.00 Å [anticuboctahedron]", "C": "6 V at 2.03 Å [CV₆ octahedron, angles 85 to 95°]"}, "lowest_mixture_of_other_formulas": [{"formula": "V2GaC", "space_group": "P6_3/mmc", "share_of_atoms": 0.5, "formation_energy_eV_per_atom": -0.586, "structure_is_from": "the Materials Project"}, {"formula": "V2C", "space_group": "Pnma", "share_of_atoms": 0.375, "formation_energy_eV_per_atom": -0.572, "structure_is_by_analogy": true}, {"formula": "Sn", "share_of_atoms": 0.125}], "energy_above_that_mixture_meV_per_atom": 46}, "notes_on_the_results": {"notes": ["Through its 3 C, each V shares edges with 3 V, and corners with 9 V (V–C–V 95 to 180°). That count leaves out Ga and Sn.", "The formation energy is relative to bcc V, α-Ga, grey Sn and graphite.", "The V₂C in the mixture lies 9 meV per atom below a measured form, which is in space group Pbcn (COD 1533881).", "The magnetic order is undecided, since the lowest states are too close to rank with confidence. DFT often gives a metal weak moments that the real one lacks, so this one's may not be real."]}, "run_times": {"relaxation_and_ground_state": ["The learned potential PET-OMat, first guess at the structure, which DFT may not use (8 atoms): 11 s on 4 vCPUs (Intel Xeon).", "r²SCAN single point, 9 runs: from 10 s (8 atoms, 432 k-points, light settings) to 47 s (16 atoms, 288 k-points, spin-polarised, light settings) on 4 vCPUs (AMD EPYC), summing to 3.1 min.", "r²SCAN single point, 4 runs (16 atoms, spin-polarised): from 12 s (216 k-points, light settings) to 30 s (512 k-points) on 16 vCPUs (AMD EPYC), summing to 84 s.", "r²SCAN relaxation (8 atoms, 432 k-points, 5 steps): 16 s on 4 vCPUs (AMD EPYC).", "r²SCAN single point with band energies (16 atoms, 512 k-points, bands at 214 k-points, spin-polarised): 62 s on 16 vCPUs (AMD EPYC).", "r²SCAN single point with density of states (16 atoms, 120 k-points, 960-point k-mesh for the density of states, spin-polarised): 32 s on 16 vCPUs (AMD EPYC).", "r²SCAN+SOC single point with density of states (16 atoms, 120 k-points, 960-point k-mesh for the density of states): 93 s on 16 vCPUs (AMD EPYC).", "Together these used 87 vCPU-minutes."]}}